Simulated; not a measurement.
{"formula": "Au2InSbSe4", "space_group": "P1", "property": "band gap under pressure", "method": {"name": "r²SCAN+rVV10, from cells of slightly less and more volume with the shape and atoms relaxed, at 0 K", "program": "dft", "known_error": "In our tests of r²SCAN on nine mostly stiff crystals without moments, the gap's dE/d ln V was on average 1.0 eV from the measured one and its dE/dP 7 meV per GPa, though a soft crystal's error per GPa can be many times that."}, "notes": ["The slopes leave out spin–orbit coupling, which can change them.", "The remaining notes are on the crystal's structure and ground state.", "Without spin–orbit coupling, a narrow gap in r²SCAN+rVV10 of a compound of Sb, Te, Hg or Tl can be too wide as well as too narrow."], "values": {"gap_slope_with_pressure_meV_per_GPa": -252, "gap_slope_with_log_volume_eV": 5.39, "least_direct_gap_slope_with_log_volume_eV": 4.61, "hydrostatic_bulk_modulus_GPa": 21.4}, "structure": {"cell": {"a": 5.567, "b": 6.774, "c": 6.872, "alpha": 109.42, "beta": 88.88, "gamma": 111.81}, "sites": [["Au", "1a", 0, 0, 0], ["Au", "1a", 0.0293, 0.4989, 0.5453], ["In", "1a", 0.7557, 0.4682, 0.0128], ["Sb", "1a", 0.5491, 0.9504, 0.2831], ["Se", "1a", 0.0586, 0.7584, 0.3662], ["Se", "1a", 0.4037, 0.2603, 0.2258], ["Se", "1a", 0.5537, 0.7077, 0.8815], ["Se", "1a", 0.9128, 0.2233, 0.7209]], "relaxed_in": "r²SCAN+rVV10", "starting_structure": "a calculated one from the Alexandria database"}, "ground_state": {"method": "r²SCAN+rVV10", "program": "dft", "energy_above_hull_meV_per_atom": 125, "band_gap_eV": 0.92, "band_gap_with_spin_orbit_eV": 0.85, "magnetic_order": "none"}, "notes_on_the_results": {"notes": ["With 2% less and more volume (steps of 0.02 in ln V), and the shape and atoms relaxed, the pressure changes by +0.47 and −0.39 GPa, which is a bulk modulus of 21.4 GPa. Each 1% of volume changes a by 0.33%, b by 0.20% and c by 0.37%, and the angles too.", "The r²SCAN+rVV10 gap changes by −108 meV when squeezed and by +108 meV when stretched, so dE/d ln V is 5.39 eV and dE/dP is −252.2 meV per GPa.", "The least direct gap changes by −95 meV when squeezed and by +89 meV when stretched, so its dE/d ln V is 4.61 eV and its dE/dP is −215.7 meV per GPa."]}, "run_times": {"this_property": ["r²SCAN+rVV10 relaxation in a fixed cell, 11 runs (8 atoms, 180 k-points): from 17 s (3 steps) to 2.5 min (7 steps) on 16 vCPUs, summing to 7.9 min.", "r²SCAN+rVV10 single point with band energies, 3 runs (8 atoms): from 13 s to 15 s (both of those: 120 k-points, bands at 108 k-points) on 16 vCPUs (AMD EPYC), summing to 42 s.", "Together these used 2.3 vCPU-hours."]}}